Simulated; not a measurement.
{"formula": "MgAgGa14", "space_group": "P4/mmm", "property": "orbital make-up of the electronic states", "method": {"name": "r²SCAN, with Löwdin's projections of the states", "program": "our DFT code", "known_error": "In our tests on 61 crystals, our DFT code and VASP agreed within 0.05 eV on a centre and 1 point on a share nine times in ten, but another choice of orbitals often changes a share by 10 to 60% of itself, and typically moves a centre by 0.1 eV, or by 0.3 for an early metal's d and 0.7 for a metal's p."}, "notes": ["Our DFT code projects the states on free atoms' orbitals, made orthogonal by Löwdin's method, and our own script averages over energy, so counts and shares are approximate.", "A shell's centre is the mean energy of the middle 80% of its filled states, over all its element's atoms, and its marks are the means around their 10% and 90% points. Its count includes its share of the bonds, so a formally empty shell has one too.", "Energies are from the Fermi level, and states are counted down to −12 eV, or −17 for Ga 4s and Ga 4p. A shell may have gaps between its marks, so its centre is a mean and needn't be a level. Weight in a distant band can pull a mark far out, and the centre too.", "Densities of states are of both spins, and are converged to about 5%, except beside narrow peaks and in dips. Those at the Fermi level are averaged over about 0.1 eV, so beside a steep edge they take in its tail.", "The rest of the states lies in shells that aren't named, such as most elements' outer s, or in no orbital, as between the atoms. Most metals' empty p shells aren't projected on, so their neighbours' counts and shares take in part of that weight."], "values": {"filled_shells": {"Ag 4d": {"electrons_per_atom": 9.7, "centre_eV": -5.41, "lower_mark_eV": -6.4, "upper_mark_eV": -3.9}, "Ga 4s": {"electrons_per_atom": 1.2, "centre_eV": -5.34, "lower_mark_eV": -10.0, "upper_mark_eV": -1.1}, "Ga 4p": {"electrons_per_atom": 1.9, "centre_eV": -4.37, "lower_mark_eV": -9.3, "upper_mark_eV": -0.8}}, "states_at_the_fermi_level_per_eV_per_atom": 0.34, "mean_states_per_eV_per_atom_in_ranges_from_the_fermi_level": {"−1.5 to 0 eV": 0.35, "−0.3 to 0 eV": 0.3, "0 to 0.3 eV": 0.35, "0 to 1.5 eV": 0.37}, "shares_at_the_fermi_level_percent": {"Ga 4p": 61, "Ga 4s": 32, "Ag 4d": 1, "the rest": 6}, "states_at_the_fermi_level_per_eV_per_atom_of_its_element": {"Ag 4d": 0.063, "Ga 4s": 0.13, "Ga 4p": 0.24}}, "structure": {"cell": {"a": 5.866, "c": 8.257}, "sites": [["Mg", "1a", 0, 0, 0], ["Ag", "1c", 0.5, 0.5, 0], ["Ga", "1b", 0, 0, 0.5], ["Ga", "1d", 0.5, 0.5, 0.5], ["Ga", "2e", 0, 0.5, 0.5], ["Ga", "2f", 0, 0.5, 0], ["Ga", "8r", 0.2518, 0.2518, 0.2484]], "relaxed_in": "r²SCAN", "starting_structure": "a calculated one from the Alexandria database"}, "ground_state": {"method": "r²SCAN", "program": "our DFT code", "energy_above_hull_meV_per_atom": 125, "magnetic_order": "none"}, "notes_on_the_results": {"notes": ["Within 1.5 eV of the Fermi level the density of states, per eV and atom and averaged over about 0.1 eV, is highest (0.41) at +1.30 eV. Within 1.5 eV of the Fermi level it is lowest (0.29) at −0.15 eV."]}, "run_times": {"this_property": ["Our DFT code, r²SCAN single point with density of states (16 atoms, 180 k-points, 968-point k-mesh for the density of states): 31 s on 16 vCPUs (Intel Xeon)."]}}